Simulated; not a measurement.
{"formula": "Fe3Si", "space_group": "Fm-3m", "property": "the elastic constants, and the bulk, shear and Young's moduli", "method": {"name": "small strains, starting from the crystal as relaxed in PBE+D3", "program": "our DFT code", "run_in": "PBE+D3", "as_run": ["Our DFT code strained the relaxed crystal, in PBE+D3."], "in_general": "The cell is strained slightly along each independent direction, its atoms are relaxed, and the elastic constants are read from the stresses, in the ground state's own method and magnetic order. The moduli are Hill's means for a dense polycrystal at 0 K. They say how a perfect crystal gives at first, and nothing of when it yields or breaks. Our DFT code, VASP or ABINIT gives the forces and stresses, and our own scripts fit the constants to them. Outside our DFT code they also relax the atoms, and they correct VASP's stress for its cutoff."}, "notes": ["Our DFT code strained the relaxed crystal, in PBE+D3."], "values": {"bulk_modulus_in_GPa": 220, "shear_modulus_in_GPa": 110, "Young's_modulus_in_GPa": 282}, "structure": {"cell": {"a": 5.547}, "sites": [["Fe", "4a", 0, 0, 0], ["Fe", "8c", 0.25, 0.25, 0.25], ["Si", "4b", 0.5, 0.5, 0.5]], "relaxed_in": "PBE+D3", "starting_structure": "a measured one from the Crystallography Open Database"}, "notes_on_the_results": {"notes": ["Elastic constants in GPa (atoms relaxed under strains of about 2%): C₁₁ = 302, C₁₂ = 180, C₄₄ = 162.", "A polycrystal, by Hill's mean: bulk modulus 220 GPa, shear modulus 110 GPa, Young's modulus 282 GPa, Poisson's ratio 0.29."]}, "run_times": {"this_calculation": ["Our DFT code, PBE+D3 relaxation in a fixed cell for the elastic constants, 3 runs (4 atoms, 19×19×19 k-mesh, spin-polarised): from 4 s (1 step) to 60 s (3 steps) on 16 vCPUs, summing to 1.8 min."]}}